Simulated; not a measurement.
{"property": "segregation of a dopant, solute or vacancy to a planar fault", "host": "Cu", "host_structure": "fcc", "fault": "intrinsic stacking fault on (1 1 1)", "guest": "Si on a site of Cu", "series": ["Guests on sites of Cu at the intrinsic stacking fault on (1 1 1) in fcc Cu"], "definition": "A segregation energy is that of the cell with the guest at a site, less that with it at the reference, 11.4 Å from the fault's middle. A negative one means that the fault binds the guest.", "method": "r²SCAN, with plane waves and PAW, in a fixed periodic cell of 132 sites, in which the faults lie 23 Å apart and the guest 8.8 Å from its images. The learned potential PET-MAD, which knows no charge, relaxed 15 starts, with the guest or its neighbours pushed off each site. r²SCAN relaxed every atom, from each ideal site, keeping each start's symmetry. The plane waves faded out smoothly about a cutoff of 450 eV, with Gaussian smearing of 0.2 eV, and energies are taken to zero width. It was relaxed on 4×4×1 k-points, and its energy is on 7×7×2. The DFT code's search for lower electronic states ran on each final structure, on the coarser mesh, and included magnetic ones. PBEsol and RPBE repeated the main sites as single points on r²SCAN's structures, at 360 and 360 eV. The structures were scaled by 0.997 for PBEsol and 1.027 for RPBE, which brings the pure host to that functional's own volume. There is no spin–orbit coupling, and no vibration or temperature. Neighbours are listed out to 3.08 Å, or to 1.22 times the nearest one's distance if that is more.", "known_errors": "No segregation energy has been checked directly. The changes that they imply in an intrinsic fault's energy missed their check against four measured alloys of Cu and Ag, with 5 to 10% of solute: all fell, as measured, but the median error was 75% (8 mJ/m²), and the three of Cu fell too far. Wider or longer cells, or denser k-meshes, moved the energies of ten substitutional solutes in nonmagnetic elemental metals by 0.005 eV (5%) on average, and at most by 0.02. Larger cells weren't tried in compounds. A search with three times the starts and no symmetry changed one of 13 cases drawn at random, none of them an interstitial, by over 0.01 eV. That was Ni in TiN, by 0.06, which can leave its site in several directions. A metal's expansion is an estimate, corrected by the finer mesh's stress and a guessed stiffness, and can differ by 0.05 Å from its relaxed structure's.", "segregation_energy_on_the_site_nearest_the_fault's_middle_eV": {"r2SCAN": -0.107, "PBEsol": -0.108, "RPBE": -0.078}, "agreement": "The methods agree on the sign. They span 0.03, or 31% of their mean size.", "sites": [{"height_ang": -1.04, "segregation_energy_eV": {"r2SCAN": -0.107, "PBEsol": -0.108, "RPBE": -0.078}, "r2SCAN": {"without_the_guest": {"stacking": "hexagonal", "neighbours_ang": "9 Cu at 2.529, 3 Cu at 2.535", "bader_charge_e": 0.0}, "neighbours_ang": "9 Cu at 2.519, 3 Cu at 2.523", "move_off_the_site_ang": 0.01, "bader_charge_e": 0.09, "segregation_on_the_coarser_mesh_eV": -0.089}}, {"height_ang": -3.1, "segregation_energy_eV": {"r2SCAN": -0.04, "PBEsol": -0.043, "RPBE": -0.027}, "r2SCAN": {"without_the_guest": {"stacking": "cubic", "neighbours_ang": "12 Cu at 2.528", "bader_charge_e": 0.0}, "neighbours_ang": "9 Cu at 2.519, 3 Cu at 2.527", "move_off_the_site_ang": 0.01, "bader_charge_e": 0.1, "segregation_on_the_coarser_mesh_eV": -0.047}}, {"height_ang": -5.17, "segregation_energy_eV": {"r2SCAN": -0.005}, "r2SCAN": {"without_the_guest": {"stacking": "cubic", "neighbours_ang": "12 Cu at 2.528", "bader_charge_e": 0.0}, "neighbours_ang": "12 Cu at 2.520", "move_off_the_site_ang": 0.0, "bader_charge_e": 0.1, "segregation_on_the_coarser_mesh_eV": -0.019}}, {"height_ang": -9.3, "segregation_energy_eV": {"r2SCAN": 0.001}, "r2SCAN": {"without_the_guest": {"stacking": "cubic", "neighbours_ang": "12 Cu at 2.528", "bader_charge_e": 0.0}, "neighbours_ang": "12 Cu at 2.521", "move_off_the_site_ang": 0.0, "bader_charge_e": 0.1, "segregation_on_the_coarser_mesh_eV": 0.0}}, {"height_ang": 11.36, "role": "the reference", "stands_at_eV": 0.0, "r2SCAN": {"without_the_guest": {"stacking": "cubic", "neighbours_ang": "12 Cu at 2.528", "bader_charge_e": 0.0}, "neighbours_ang": "12 Cu at 2.521", "move_off_the_site_ang": 0.0, "bader_charge_e": 0.1}}], "change_in_the_fault's_energy_for_each_percent_of_those_sites_mJ_per_m2": {"about": "It's an estimate for dilute guests spread at random, with no segregation. One part sums the energies on the 6 atomic planes of Cu nearest the fault, and is uncertain by about 0.9, from the reference alone. The other is from the fault's own stress, as each per cent changes the lattice by +0.021%, taken as alike along all axes.", "r2SCAN": -8.7, "its_parts": {"from_the_sites": -8.8, "from_the_lattice": 0.1}}, "relaxation_volume_at_the_reference_from_the_cell's_pressure_r2SCAN_ang3": 0.7, "clean_fault_r2SCAN": {"energy_mJ_per_m2": 50.4, "expansion_along_the_normal_ang": 0.01, "volume_for_each_site_ang3": 11.43}, "perfect_crystal_r2SCAN": {"space_group": "Fm-3m (225)", "unstrained_cell_to_which_the_indices_refer": {"a_ang": 3.576, "b_ang": 3.576, "c_ang": 3.576, "alpha": 90.0, "beta": 90.0, "gamma": 90.0}, "bulk_modulus_at_fixed_shape_and_sites_GPa": 162}, "structures_r2SCAN": {"about": "The atoms are those nearest the guest, in Å from it, with z along the fault's normal.", "cell_ang": [[7.585, -4.379, 0.0], [0.0, 8.759, 0.0], [0.0, 0.0, 22.719]], "at_a_height_of_-1.04_ang": ["Si 0.000 0.000 0.000", "Cu 1.261 0.728 2.055", "Cu 0.000 -1.456 2.055", "Cu -1.261 0.728 2.055", "Cu 1.255 2.185 -0.009", "Cu 2.520 -0.006 -0.009", "Cu -1.265 -2.180 -0.009", "Cu 1.265 -2.180 -0.009", "Cu -2.520 -0.006 -0.009", "Cu -1.255 2.185 -0.009", "Cu 1.259 0.727 -2.063", "Cu 0.000 -1.453 -2.063", "Cu -1.259 0.727 -2.063", "Cu -2.541 -1.467 2.077", "Cu 2.541 -1.467 2.077", "Cu 0.000 2.934 2.077", "Cu -2.543 -1.468 -2.089", "Cu 2.543 -1.468 -2.089", "Cu 0.000 2.937 -2.089", "Cu 0.000 0.000 4.135", "Cu 3.786 2.186 -0.009", "Cu 0.000 -4.372 -0.009", "Cu -3.786 2.186 -0.009", "Cu 2.527 2.920 2.068", "Cu 3.792 0.729 2.068", "Cu -1.265 -3.649 2.068", "Cu 1.265 -3.649 2.068", "Cu -3.792 0.729 2.068", "Cu -2.527 2.920 2.068", "Cu 2.524 2.920 -2.080"], "at_the_reference": ["Si 0.000 0.000 0.000", "Cu 1.260 2.182 0.000", "Cu 2.520 0.000 0.000", "Cu -1.260 -2.182 0.000", "Cu 1.260 -2.182 0.000", "Cu -2.520 0.000 0.000", "Cu -1.260 2.182 0.000", "Cu 1.259 0.727 -2.060", "Cu -1.259 -0.727 2.060", "Cu 1.259 -0.727 2.060", "Cu 0.000 -1.454 -2.060", "Cu 0.000 1.454 2.060", "Cu -1.259 0.727 -2.060", "Cu 2.541 1.467 2.080", "Cu -2.541 -1.467 -2.080", "Cu 0.000 -2.935 2.080", "Cu 2.541 -1.467 -2.080", "Cu -2.541 1.467 2.080", "Cu 0.000 2.935 -2.080", "Cu -3.790 -0.727 2.067", "Cu 2.525 2.919 -2.067", "Cu -2.525 -2.919 2.067", "Cu 3.790 0.727 -2.067", "Cu -1.266 -3.646 -2.067", "Cu 2.525 -2.919 2.067", "Cu 1.266 -3.646 -2.067", "Cu 3.790 -0.727 2.067", "Cu -3.790 0.727 -2.067", "Cu -1.266 3.646 2.067", "Cu -2.525 2.919 -2.067"]}, "run_times": ["r²SCAN relaxation of the perfect crystal, in the DFT code (1 atoms): 12 s on 8 vCPUs (AMD EPYC).", "r²SCAN relaxation of a fault, with single points of it and of the perfect crystal, in the DFT code (11 atoms): 221 s on 16 vCPUs (AMD EPYC).", "a search of a guest's sites and forms on the learned potential PET-MAD (132 atoms): 73 s on 16 vCPUs (AMD EPYC).", "r²SCAN runs of the wide cell without a guest, in the DFT code, 2 runs (132 atoms): 45 to 160 s each on 16 vCPUs (AMD EPYC).", "r²SCAN relaxation and single point of a guest at one site, in the DFT code, 5 runs (132 atoms): 593 to 1,213 s each on 16 vCPUs (AMD EPYC).", "PBEsol search for the perfect crystal's volume, in the DFT code (1 atoms): 4 s on 8 vCPUs (AMD EPYC).", "PBEsol single points on r²SCAN's structures, in the DFT code, 3 runs (132 atoms): 337 to 418 s each on 16 vCPUs (AMD EPYC).", "RPBE search for the perfect crystal's volume, in the DFT code (1 atoms): 6 s on 8 vCPUs (AMD EPYC).", "RPBE single points on r²SCAN's structures, in the DFT code, 3 runs (132 atoms): 250 to 508 s each on 16 vCPUs (AMD EPYC)."]}